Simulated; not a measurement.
{"formula": "Al2GeS4", "space_group": "Cccm", "property": "electric field gradients and quadrupole couplings", "method": {"name": "r²SCAN", "program": "dft", "known_error": "In our tests on 74 crystals, 83 quadrupole couplings of various elements lay typically 10% from the measured ones, and within 25% four times in five, though small ones can be far off."}, "notes": ["The gradients are for atoms at rest. Vzz is the tensor's principal value of largest size. A coupling is the size of eQVzz/h, for the isotope's tabulated quadrupole moment Q (Stone, IAEA, INDC(NDS)-0833, 2021). A site's number counts its element's sites in the structure's order.", "The remaining notes are on the crystal's structure and ground state.", "The gap in r²SCAN is typically 20 to 30% too narrow, by our tests."], "structure": {"cell": {"a": 5.944, "b": 9.948, "c": 9.92}, "sites": [["Al", "8l", 0.0016, 0.265, 0], ["Ge", "4a", 0, 0, 0.25], ["S", "8k", 0.25, 0.25, 0.1719], ["S", "8l", 0.2266, 0.9201, 0]], "relaxed_in": "r²SCAN", "starting_structure": "a guess, made by putting other elements into another crystal's structure, and relaxing or resizing it with learned potentials"}, "values": {"sites": {"Al": {"Vzz_1e21_V_per_m2": -1.42, "asymmetry": 0.42, "Vzz_axis": "at 27° to its shortest bond (to S)", "isotope": "27Al", "quadrupole_coupling_size_MHz": 5.03, "highest_NQR_line_MHz": 1.46}, "Ge": {"Vzz_1e21_V_per_m2": -1.77, "asymmetry": 0.64, "isotope": "73Ge", "quadrupole_coupling_size_MHz": 8.4, "highest_NQR_line_MHz": 1.35}, "S1": {"Vzz_1e21_V_per_m2": 3.33, "asymmetry": 0.22, "isotope": "33S", "quadrupole_coupling_size_MHz": 5.58, "highest_NQR_line_MHz": 2.81}, "S2": {"Vzz_1e21_V_per_m2": 2.7, "asymmetry": 0.35, "isotope": "33S", "quadrupole_coupling_size_MHz": 4.53, "highest_NQR_line_MHz": 2.31}}}, "ground_state": {"method": "r²SCAN", "program": "dft", "energy_above_hull_meV_per_atom": 128, "magnetic_order": "none"}, "notes_on_the_results": {"notes": ["By Löwdin's projections, Al's p orbital along the axis of Vzz holds 0.55 electrons, and the two across it 0.53 each on average. These counts move charge from anions to cations, so they compare only between sites with like neighbours, and to about 0.03 electron. In our tests an imbalance of under 0.2 electron followed the gradient poorly."]}, "run_times": {"this_property": ["r²SCAN single point with electric field gradients (14 atoms, 144 k-points): 11 s on 4 vCPUs (AMD EPYC).", "r²SCAN single point (14 atoms, 144 k-points): 13 s on 4 vCPUs (AMD EPYC).", "Together these used 96 vCPU-seconds."]}}